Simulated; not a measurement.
{"material": "PtSn₂ on 4H-SiC(0001)", "family": "contacts to silicon carbide", "design": {"semiconductor": "4H-SiC", "face": "(0001)", "contact": "PtSn2"}, "name": "PtSn₂ on 4H-SiC(0001)", "semiconductor": "4H-SiC", "semiconductor_face": "(0001)", "contact": "PtSn2", "contact_structure": "relaxed from COD 1539835", "contact_space_group": "Fm-3m", "spin": "none, so any magnetic order is left out", "terminating_element": null, "segregated_element": null, "method": "Periodic cells of alternating semiconductor and contact, each with two interfaces and its own orientation of the contact, which takes the strain. The learned potential PET-MAD chose each cell's endings and arrangement. Our DFT code then relaxed all but the semiconductor's middle in r²SCAN (PAW, 480 eV). A barrier joins r²SCAN's Fermi level to the bulk's HSE06 band edges through the electrostatic potential in that middle, with spin–orbit coupling in the valence edge. It is the named face's, and the interface energy is the mean of that face's and the opposite one's. The interface energy is against the bulk semiconductor and the strained contact, whose strain energy is the learned potential's, at the chemical potentials given, which are in the middle of any range that is left free, and against the pure element for any added atoms. That with no reservoir has each cell at the potentials that favour it least, of those that the two crystals allow. A relaxation has settled once its forces are under 0.12 eV/Å and the next step promises under 0.03 eV, or once they are under 0.35 eV/Å and two steps have gained under 0.03 eV.", "check_against_measurements": {"summary": "This method failed its comparison with measurements on such contacts. Against 8 published barriers of cleanly laid or reacted contacts on bare 6H-SiC, it was 0.39 eV off (root mean square), and 0.18 eV too high on average. Seven more, on oxygen-covered 3C-SiC, were 0.71 eV too low. Over all 15, the difference between two contacts was 0.51 eV off, which is worse than the 0.41 eV of predicting none, and had the right sign in only 12 of 23 pairs that differ by 0.2 eV or more. Most compounds, and interface energies, are unchecked. The calculated gaps are 0.11 to 0.14 eV under the measured ones in Hara's thesis (Kyoto University). So these values are this method's, and aren't known to be a real contact's.", "properties": {}}, "notes": ["on this polar face the barrier is rough, as the potential's slope in the semiconductor's middle is followed in a straight line to the face", "every interface is clean and at 0 K; the search lets the outer 3 to 4 Å of each crystal mix, which for a reactive metal can take up most or all of the contact, as that may be only 11 Å thick", "the search is short and can miss the lowest arrangement, and the barriers have no image lowering or band bending", "the k-mesh is shifted to leave out the zone's centre, so states at a band's very edge aren't sampled; a negative barrier means that the Fermi level lies in the band, and its size is rough", "VASP supplied the band edges' small steps from the k-mesh to the true extrema, and the spin–orbit shift", "the search could add or remove outer atoms, so the element that meets the contact needn't be the one that usually ends this face"], "electron_barrier_eV": 1.46, "hole_barrier_eV": 1.68, "hse06_band_gap_eV": 3.14, "interface_energy_J_per_m2": 1.52, "interface_energy_with_no_reservoir_J_per_m2": 2.44, "values_are": "means over the cells", "cells_without_a_result": 0, "barrier_standard_error_eV": 0.19, "barrier_standard_error_is": "from the 0.27 eV by which such a contact's cells usually scatter", "chemical_potentials_against_the_elements_eV": {"Si": -0.36, "C": -0.36, "Pt": -0.78, "Sn": -0.39}, "cells": [{"contact_face": "(111)", "contact_strains_percent": [0.7, 0.7], "area_angstrom2": 73.7, "formula": "C81Pt18Si91Sn24", "electron_barrier_eV": 1.44, "hole_barrier_eV": 1.69, "interface_energy_J_per_m2": 1.49, "rough_electron_barrier_at_the_opposite_face_eV": 1.2, "k_mesh": [4, 4, 1], "largest_force_eV_per_angstrom": 0.074, "relaxation_settled": true, "thickest_mixed_layer_angstrom": 0.3, "contact_atoms": 42, "contact_atoms_over_3.6_angstrom_from_the_semiconductors": 24, "structure_from_the_learned_potential": {"lattice_angstrom": [[9.227, 0.0, 0.0], [-4.614, 7.991, 0.0], [-0.556, 1.758, 37.885]], "species": ["Sn", "Sn", "Sn", "Sn", "Sn", "Sn", "Sn", "Sn", "Pt", "Pt", "Pt", "Pt", "Pt", "Si", "Si", "Si", "Si", "Si", "Si", "Si", "Si", "Si", "C", "C", "C", "C", "C", "C", "C", "C", "C", "Si", "Si", "Si", "Si", "Si", "Si", "Si", "Si", "Si", "C", "C", "C", "C", "C", "C", "C", "C", "C", "Si", "Si", "Si", "Si", "Si", "Si", "Si", "Si", "Si", "C", "C", "C", "C", "C", "C", "C", "C", "C", "Si", "Si", "Si", "Si", "Si", "Si", "Si", "Si", "Si", "C", "C", "C", "C", "C", "C", "C", "C", "C", "Si", "Si", "Si", "Si", "Si", "Si", "Si", "Si", "Si", "C", "C", "C", "C", "C", "C", "C", "C", "C", "Si", "Si", "Si", "Si", "Si", "Si", "Si", "Si", "Si", "C", "C", "C", "C", "C", "C", "C", "C", "C", "Si", "Si", "Si", "Si", "Si", "Si", "Si", "Si", "Si", "C", "C", "C", "C", "C", "C", "C", "C", "C", "Si", "Si", "Si", "Si", "Si", "Si", "Si", "Si", "Si", "C", "C", "C", "C", "C", "C", "C", "C", "C", "Si", "Si", "Si", "Si", "Si", "Si", "Si", "Si", "Si", "C", "C", "C", "C", "C", "C", "C", "C", "C", "Si", "Si", "Si", "Si", "Si", "Si", "Si", "Si", "Si", "Pt", "Si", "Pt", "Pt", "Pt", "Pt", "Sn", "Sn", "Sn", "Sn", "Sn", "Sn", "Sn", "Sn", "Pt", "Pt", "Pt", "Pt", "Sn", "Sn", "Sn", "Sn", "Sn", "Sn", "Sn", "Sn", "Pt", "Pt", "Pt", "Pt"], "cartesian_positions_angstrom": [[0.024, 2.349, -16.819], [4.645, 2.396, -16.897], [2.428, 6.553, -16.71], [-2.197, 6.367, -16.569], [4.541, 5.061, -15.11], [6.795, 1.274, -15.105], [2.272, 1.102, -14.996], [0.543, 4.688, -14.808], [-0.181, 1.899, -13.782], [3.138, 7.084, -13.724], [-3.049, 6.713, -13.697], [2.922, 3.484, -13.672], [4.608, 1.143, -13.588], [-1.251, 7.512, -12.355], [0.119, 0.011, -12.334], [1.345, 7.714, -12.328], [4.77, 3.012, -12.255], [2.561, 5.339, -12.253], [6.234, 4.906, -12.235], [-1.359, 3.185, -12.222], [1.205, 3.03, -12.198], [0.071, 5.366, -12.08], [-1.517, 7.943, -10.474], [-4.593, 7.989, -10.453], [1.534, 7.984, -10.446], [4.606, 2.686, -10.411], [3.045, 5.324, -10.41], [-1.519, 2.686, -10.394], [1.511, 2.672, -10.388], [6.163, 5.293, -10.367], [-0.006, 5.334, -10.217], [3.076, 1.754, -9.855], [6.153, 1.786, -9.822], [-3.052, 7.08, -9.809], [3.075, 7.105, -9.804], [4.6, 4.446, -9.764], [-0.007, 1.771, -9.767], [0.005, 7.113, -9.714], [1.529, 4.441, -9.686], [-1.54, 4.44, -9.676], [3.074, 1.766, -7.932], [6.151, 1.776, -7.914], [3.077, 7.106, -7.909], [-3.071, 7.098, -7.909], [-0.002, 1.768, -7.886], [4.602, 4.441, -7.879], [0.004, 7.119, -7.846], [1.545, 4.43, -7.828], [-1.544, 4.432, -7.819], [1.544, 0.882, -7.263], [4.615, 6.218, -7.254], [7.684, 0.887, -7.255], [4.613, 0.9, -7.25], [3.08, 3.536, -7.239], [6.141, 3.545, -7.235], [1.544, 6.219, -7.23], [-1.538, 6.22, -7.227], [-0.001, 3.542, -7.216], [1.542, 6.217, -5.345], [4.613, 0.895, -5.356], [3.079, 3.544, -5.35], [4.614, 6.217, -5.359], [7.687, 0.888, -5.36], [6.146, 3.548, -5.347], [-1.539, 6.218, -5.342], [1.54, 0.887, -5.364], [0.0, 3.546, -5.337], [3.078, 7.104, -4.723], [6.15, 1.775, -4.722], [4.612, 4.438, -4.723], [-3.077, 7.105, -4.723], [0.001, 1.77, -4.724], [-1.54, 4.438, -4.721], [0.001, 7.107, -4.723], [3.076, 1.773, -4.722], [1.541, 4.437, -4.722], [3.076, 7.103, -2.836], [6.152, 1.776, -2.836], [4.614, 4.44, -2.836], [-3.076, 7.103, -2.836], [0.0, 1.776, -2.836], [-1.538, 4.44, -2.836], [0.0, 7.103, -2.836], [3.076, 1.776, -2.836], [1.538, 4.44, -2.836], [0.0, 0.0, -2.205], [7.69, 2.664, -2.205], [6.152, 5.327, -2.205], [-1.538, 7.991, -2.205], [1.538, 2.664, -2.205], [0.0, 5.327, -2.205], [1.538, 7.991, -2.205], [4.614, 2.664, -2.205], [3.076, 5.327, -2.205], [0.0, 0.0, -0.312], [7.69, 2.664, -0.312], [6.152, 5.327, -0.312], [-1.538, 7.991, -0.312], [1.538, 2.664, -0.312], [0.0, 5.327, -0.312], [1.538, 7.991, -0.312], [4.614, 2.664, -0.312], [3.076, 5.327, -0.312], [3.076, 7.103, 0.312], [6.152, 1.776, 0.312], [4.614, 4.44, 0.312], [-3.076, 7.103, 0.312], [0.0, 1.776, 0.312], [-1.538, 4.44, 0.312], [0.0, 7.103, 0.312], [3.076, 1.776, 0.312], [1.538, 4.44, 0.312], [3.076, 7.103, 2.199], [6.152, 1.776, 2.199], [4.614, 4.44, 2.199], [-3.076, 7.103, 2.199], [0.0, 1.776, 2.199], [-1.538, 4.44, 2.199], [0.0, 7.103, 2.199], [3.076, 1.776, 2.199], [1.538, 4.44, 2.199], [1.538, 6.215, 2.83], [4.614, 0.888, 2.83], [3.076, 3.552, 2.83], [4.614, 6.215, 2.83], [7.69, 0.888, 2.83], [6.152, 3.552, 2.83], [-1.538, 6.215, 2.83], [1.538, 0.888, 2.83], [0.0, 3.552, 2.83], [1.542, 6.224, 4.715], [4.623, 0.888, 4.715], [3.087, 3.558, 4.725], [4.616, 6.211, 4.735], [7.684, 0.886, 4.724], [6.148, 3.556, 4.735], [-1.545, 6.211, 4.73], [1.538, 0.884, 4.733], [-0.004, 3.554, 4.733], [3.082, 7.101, 5.35], [6.153, 1.784, 5.35], [4.618, 4.443, 5.387], [-3.082, 7.096, 5.369], [-0.012, 1.769, 5.342], [-1.547, 4.438, 5.369], [-0.004, 7.102, 5.328], [3.092, 1.777, 5.324], [1.546, 4.453, 5.324], [3.104, 1.783, 7.199], [1.556, 4.463, 7.199], [-0.01, 7.098, 7.204], [-0.019, 1.766, 7.232], [3.086, 7.103, 7.245], [6.156, 1.787, 7.245], [-3.089, 7.094, 7.276], [-1.554, 4.434, 7.276], [4.622, 4.446, 7.317], [1.545, 2.67, 7.724], [1.534, 7.99, 7.802], [0.004, 5.317, 7.831], [-1.546, 8.003, 7.829], [4.608, 7.991, 7.913], [7.686, 2.661, 7.914], [4.628, 2.658, 7.917], [3.077, 5.345, 7.918], [-3.067, 5.334, 7.983], [1.549, 2.673, 9.538], [1.506, 7.974, 9.642], [3.053, 0.035, 9.702], [0.017, 5.295, 9.705], [4.638, 2.643, 9.871], [9.21, 0.017, 9.869], [3.068, 5.362, 9.872], [7.692, 2.644, 9.871], [-3.053, 5.342, 9.954], [-0.027, 7.092, 10.25], [3.012, 1.813, 10.322], [1.537, 4.37, 10.323], [0.097, 1.834, 10.344], [6.175, 1.65, 10.486], [2.978, 7.191, 10.489], [-3.041, 7.178, 10.532], [-1.457, 4.438, 10.535], [4.597, 4.432, 10.574], [1.653, 2.734, 12.171], [-0.422, 6.863, 12.505], [6.484, 0.204, 12.586], [-2.572, 7.957, 12.825], [-0.551, 4.454, 12.833], [4.108, 4.155, 12.905], [-0.472, 1.524, 13.401], [-2.929, 5.423, 13.564], [1.924, 5.522, 13.561], [4.201, 1.582, 13.562], [6.452, 0.183, 15.436], [1.852, 0.182, 15.504], [-0.466, 4.192, 15.51], [4.121, 4.163, 15.634], [-0.464, 1.512, 16.353], [-2.774, 5.516, 16.426], [4.158, 1.479, 16.445], [1.811, 5.542, 16.446], [-0.481, 6.839, 17.386], [1.826, 2.847, 17.321], [4.14, 6.858, 17.286], [6.472, 2.836, 17.273], [-0.442, 1.478, 19.173], [-2.76, 5.561, 19.228], [4.12, 1.463, 19.24], [1.809, 5.552, 19.234], [6.457, 2.855, 20.001], [4.154, 6.87, 20.061], [1.798, 2.817, 20.11], [-0.422, 6.842, 20.322]]}, "structure_relaxed_in_r2scan": {"lattice_angstrom": [[9.227, 0.0, 0.0], [-4.614, 7.991, 0.0], [-0.593, 1.675, 37.826]], "species": ["Sn", "Sn", "Sn", "Sn", "Sn", "Sn", "Sn", "Sn", "Pt", "Pt", "Pt", "Pt", "Pt", "Si", "Si", "Si", "Si", "Si", "Si", "Si", "Si", "Si", "C", "C", "C", "C", "C", "C", "C", "C", "C", "Si", "Si", "Si", "Si", "Si", "Si", "Si", "Si", "Si", "C", "C", "C", "C", "C", "C", "C", "C", "C", "Si", "Si", "Si", "Si", "Si", "Si", "Si", "Si", "Si", "C", "C", "C", "C", "C", "C", "C", "C", "C", "Si", "Si", "Si", "Si", "Si", "Si", "Si", "Si", "Si", "C", "C", "C", "C", "C", "C", "C", "C", "C", "Si", "Si", "Si", "Si", "Si", "Si", "Si", "Si", "Si", "C", "C", "C", "C", "C", "C", "C", "C", "C", "Si", "Si", "Si", "Si", "Si", "Si", "Si", "Si", "Si", "C", "C", "C", "C", "C", "C", "C", "C", "C", "Si", "Si", "Si", "Si", "Si", "Si", "Si", "Si", "Si", "C", "C", "C", "C", "C", "C", "C", "C", "C", "Si", "Si", "Si", "Si", "Si", "Si", "Si", "Si", "Si", "C", "C", "C", "C", "C", "C", "C", "C", "C", "Si", "Si", "Si", "Si", "Si", "Si", "Si", "Si", "Si", "C", "C", "C", "C", "C", "C", "C", "C", "C", "Si", "Si", "Si", "Si", "Si", "Si", "Si", "Si", "Si", "Pt", "Si", "Pt", "Pt", "Pt", "Pt", "Sn", "Sn", "Sn", "Sn", "Sn", "Sn", "Sn", "Sn", "Pt", "Pt", "Pt", "Pt", "Sn", "Sn", "Sn", "Sn", "Sn", "Sn", "Sn", "Sn", "Pt", "Pt", "Pt", "Pt"], "cartesian_positions_angstrom": [[0.067, 2.395, -16.791], [4.702, 2.468, -16.934], [2.459, 6.59, -16.678], [-2.184, 6.361, -16.539], [4.54, 5.06, -15.07], [6.817, 1.381, -15.045], [2.336, 1.051, -15.035], [0.536, 4.765, -14.841], [-0.082, 1.91, -13.809], [3.082, 7.082, -13.726], [-3.032, 6.717, -13.682], [2.87, 3.452, -13.697], [4.614, 1.123, -13.558], [-1.261, 7.53, -12.327], [0.096, -0.006, -12.366], [1.325, 7.703, -12.298], [4.739, 3.02, -12.272], [2.574, 5.314, -12.261], [6.232, 4.886, -12.239], [-1.305, 3.207, -12.24], [1.209, 3.037, -12.168], [0.068, 5.366, -12.082], [-1.516, 7.948, -10.454], [-4.597, 7.987, -10.469], [1.527, 7.978, -10.429], [4.6, 2.693, -10.417], [3.038, 5.322, -10.406], [-1.513, 2.692, -10.402], [1.513, 2.677, -10.371], [6.161, 5.287, -10.366], [-0.007, 5.336, -10.205], [3.08, 1.759, -9.851], [6.15, 1.792, -9.839], [-3.06, 7.076, -9.818], [3.074, 7.102, -9.811], [4.596, 4.446, -9.764], [-0.01, 1.768, -9.773], [0.0, 7.109, -9.7], [1.527, 4.446, -9.673], [-1.542, 4.441, -9.674], [3.072, 1.766, -7.924], [6.15, 1.776, -7.918], [3.076, 7.104, -7.907], [-3.075, 7.097, -7.908], [-0.004, 1.764, -7.884], [4.6, 4.44, -7.874], [0.001, 7.117, -7.835], [1.543, 4.429, -7.818], [-1.545, 4.43, -7.816], [1.542, 0.879, -7.265], [4.613, 6.217, -7.257], [7.682, 0.886, -7.26], [4.612, 0.901, -7.251], [3.08, 3.534, -7.238], [6.139, 3.543, -7.24], [1.544, 6.218, -7.23], [-1.542, 6.218, -7.229], [-0.003, 3.537, -7.219], [1.542, 6.216, -5.343], [4.613, 0.895, -5.354], [3.079, 3.542, -5.346], [4.613, 6.216, -5.358], [7.685, 0.886, -5.36], [6.145, 3.546, -5.347], [-1.541, 6.217, -5.342], [1.54, 0.885, -5.362], [-0.0, 3.545, -5.336], [3.077, 7.104, -4.724], [6.149, 1.775, -4.722], [4.612, 4.438, -4.724], [-3.078, 7.104, -4.724], [-0.0, 1.769, -4.725], [-1.542, 4.436, -4.723], [0.0, 7.107, -4.725], [3.076, 1.773, -4.722], [1.54, 4.436, -4.722], [3.076, 7.103, -2.836], [6.152, 1.776, -2.836], [4.614, 4.44, -2.836], [-3.076, 7.103, -2.836], [0.0, 1.776, -2.836], [-1.538, 4.44, -2.836], [0.0, 7.103, -2.836], [3.076, 1.776, -2.836], [1.538, 4.44, -2.836], [0.0, 0.0, -2.205], [7.69, 2.664, -2.205], [6.152, 5.327, -2.205], [-1.538, 7.991, -2.205], [1.538, 2.664, -2.205], [0.0, 5.327, -2.205], [1.538, 7.991, -2.205], [4.614, 2.664, -2.205], [3.076, 5.327, -2.205], [0.0, 0.0, -0.312], [7.69, 2.664, -0.312], [6.152, 5.327, -0.312], [-1.538, 7.991, -0.312], [1.538, 2.664, -0.312], [0.0, 5.327, -0.312], [1.538, 7.991, -0.312], [4.614, 2.664, -0.312], [3.076, 5.327, -0.312], [3.076, 7.103, 0.312], [6.152, 1.776, 0.312], [4.614, 4.44, 0.312], [-3.076, 7.103, 0.312], [0.0, 1.776, 0.312], [-1.538, 4.44, 0.312], [0.0, 7.103, 0.312], [3.076, 1.776, 0.312], [1.538, 4.44, 0.312], [3.076, 7.103, 2.199], [6.152, 1.776, 2.199], [4.614, 4.44, 2.199], [-3.076, 7.103, 2.199], [0.0, 1.776, 2.199], [-1.538, 4.44, 2.199], [0.0, 7.103, 2.199], [3.076, 1.776, 2.199], [1.538, 4.44, 2.199], [1.538, 6.215, 2.83], [4.614, 0.888, 2.83], [3.076, 3.552, 2.83], [4.614, 6.215, 2.83], [7.69, 0.888, 2.83], [6.152, 3.552, 2.83], [-1.538, 6.215, 2.83], [1.538, 0.888, 2.83], [0.0, 3.552, 2.83], [1.54, 6.224, 4.714], [4.62, 0.89, 4.713], [3.083, 3.559, 4.722], [4.613, 6.212, 4.731], [7.684, 0.887, 4.723], [6.145, 3.558, 4.73], [-1.547, 6.213, 4.725], [1.538, 0.887, 4.732], [-0.003, 3.555, 4.732], [3.082, 7.102, 5.352], [6.151, 1.786, 5.35], [4.614, 4.444, 5.386], [-3.084, 7.098, 5.366], [-0.012, 1.772, 5.347], [-1.55, 4.44, 5.364], [-0.007, 7.103, 5.326], [3.089, 1.781, 5.331], [1.546, 4.454, 5.33], [3.096, 1.788, 7.205], [1.552, 4.462, 7.203], [-0.016, 7.103, 7.195], [-0.017, 1.772, 7.237], [3.084, 7.106, 7.243], [6.152, 1.79, 7.239], [-3.091, 7.097, 7.269], [-1.558, 4.438, 7.264], [4.616, 4.45, 7.316], [1.542, 2.675, 7.754], [1.527, 7.993, 7.803], [-0.0, 5.32, 7.819], [-1.551, 8.008, 7.828], [4.607, 7.994, 7.916], [7.682, 2.666, 7.912], [4.626, 2.661, 7.921], [3.068, 5.349, 7.925], [-3.07, 5.337, 7.976], [1.544, 2.684, 9.587], [1.5, 7.981, 9.64], [3.052, 0.038, 9.698], [0.007, 5.307, 9.683], [4.641, 2.651, 9.87], [9.213, 0.017, 9.867], [3.061, 5.369, 9.881], [7.692, 2.654, 9.859], [-3.058, 5.346, 9.942], [-0.03, 7.095, 10.244], [3.029, 1.808, 10.326], [1.517, 4.4, 10.342], [0.077, 1.828, 10.359], [6.18, 1.662, 10.488], [2.978, 7.199, 10.487], [-3.044, 7.174, 10.521], [-1.464, 4.442, 10.505], [4.595, 4.44, 10.571], [1.759, 2.748, 12.216], [-0.353, 6.882, 12.493], [6.543, 0.236, 12.575], [-2.551, 7.908, 12.802], [-0.495, 4.458, 12.759], [4.152, 4.153, 12.89], [-0.434, 1.516, 13.332], [-2.884, 5.376, 13.512], [1.972, 5.573, 13.526], [4.222, 1.56, 13.531], [6.469, 0.2, 15.427], [1.849, 0.174, 15.48], [-0.455, 4.144, 15.433], [4.122, 4.126, 15.607], [-0.461, 1.509, 16.36], [-2.752, 5.49, 16.358], [4.142, 1.449, 16.445], [1.796, 5.53, 16.396], [-0.491, 6.81, 17.336], [1.818, 2.837, 17.28], [4.146, 6.829, 17.25], [6.453, 2.824, 17.242], [-0.452, 1.45, 19.141], [-2.747, 5.509, 19.154], [4.107, 1.422, 19.222], [1.805, 5.524, 19.174], [6.452, 2.792, 19.949], [4.144, 6.849, 19.988], [1.791, 2.786, 20.009], [-0.436, 6.818, 20.249]]}}, {"contact_face": "(111)", "contact_strains_percent": [2.5, 2.5], "area_angstrom2": 57.4, "formula": "C56Pt17Si64Sn24", "electron_barrier_eV": 1.47, "hole_barrier_eV": 1.67, "interface_energy_J_per_m2": 1.55, "rough_electron_barrier_at_the_opposite_face_eV": 1.42, "k_mesh": [4, 4, 1], "largest_force_eV_per_angstrom": 0.093, "relaxation_settled": true, "thickest_mixed_layer_angstrom": 0.4, "contact_atoms": 41, "contact_atoms_over_3.6_angstrom_from_the_semiconductors": 27, "structure_from_the_learned_potential": {"lattice_angstrom": [[-1.538, 7.991, 0.0], [-6.152, -5.327, 0.0], [1.236, 3.425, 38.867]], "species": ["Sn", "Sn", "Sn", "Sn", "Sn", "Sn", "Pt", "Pt", "Pt", "Pt", "Si", "Si", "Si", "Si", "Si", "Si", "Si", "C", "C", "C", "C", "C", "C", "C", "Si", "Si", "Si", "Si", "Si", "Si", "Si", "C", "C", "C", "C", "C", "C", "C", "Si", "Si", "Si", "Si", "Si", "Si", "Si", "C", "C", "C", "C", "C", "C", "C", "Si", "Si", "Si", "Si", "Si", "Si", "Si", "C", "C", "C", "C", "C", "C", "C", "Si", "Si", "Si", "Si", "Si", "Si", "Si", "C", "C", "C", "C", "C", "C", "C", "Si", "Si", "Si", "Si", "Si", "Si", "Si", "C", "C", "C", "C", "C", "C", "C", "Si", "Si", "Si", "Si", "Si", "Si", "Si", "C", "C", "C", "C", "C", "C", "C", "Si", "Si", "Si", "Si", "Si", "Si", "Si", "C", "C", "C", "C", "C", "C", "C", "Si", "Si", "Si", "Si", "Si", "Si", "Si", "Pt", "Si", "Pt", "Pt", "Pt", "Sn", "Sn", "Sn", "Sn", "Sn", "Sn", "Pt", "Pt", "Pt", "Sn", "Sn", "Sn", "Sn", "Sn", "Sn", "Pt", "Pt", "Pt", "Sn", "Sn", "Sn", "Sn", "Sn", "Sn", "Pt", "Pt", "Pt"], "cartesian_positions_angstrom": [[-1.706, 6.376, -14.413], [-4.851, -2.633, -14.279], [-3.367, 1.702, -13.705], [-3.689, 4.737, -12.616], [-5.573, -0.223, -12.502], [-0.69, 0.668, -12.354], [-4.762, -2.795, -11.381], [-1.631, 6.083, -11.318], [-4.496, 2.72, -11.044], [-3.268, 0.119, -11.073], [-6.452, 2.118, -9.801], [-2.585, 2.004, -9.781], [-1.832, -1.29, -9.79], [-1.24, 4.294, -9.738], [-4.913, -1.008, -9.733], [-4.596, 4.63, -9.7], [-6.203, -3.759, -9.679], [-6.177, 1.781, -7.924], [-3.026, 1.803, -7.919], [-1.554, -0.912, -7.917], [-4.617, -0.917, -7.864], [-1.528, 4.45, -7.864], [-4.639, 4.426, -7.83], [-6.135, -3.533, -7.808], [-4.603, 0.904, -7.338], [-1.533, 0.873, -7.259], [-1.543, 6.219, -7.264], [-3.065, 3.558, -7.249], [-3.083, -1.783, -7.219], [-6.156, 3.54, -7.215], [-6.155, -1.771, -7.196], [-1.539, 0.878, -5.359], [-3.074, 3.553, -5.354], [-6.153, -1.773, -5.322], [-1.54, 6.218, -5.36], [-3.076, -1.776, -5.337], [-4.611, 0.894, -5.403], [-6.151, 3.545, -5.332], [-6.155, -3.557, -4.717], [-1.541, 4.443, -4.718], [-4.612, -0.877, -4.725], [-6.148, 1.769, -4.73], [-1.537, -0.889, -4.719], [-3.078, 1.773, -4.735], [-4.613, 4.436, -4.717], [-6.152, -3.552, -2.836], [-1.538, 4.44, -2.836], [-4.614, -0.888, -2.836], [-6.152, 1.776, -2.836], [-1.538, -0.888, -2.836], [-3.076, 1.776, -2.836], [-4.614, 4.44, -2.836], [-4.614, -2.664, -2.205], [-6.152, 0.0, -2.205], [-3.076, 0.0, -2.205], [-4.614, 2.664, -2.205], [0.0, 0.0, -2.205], [-1.538, 2.664, -2.205], [-3.076, 5.327, -2.205], [-4.614, -2.664, -0.312], [-6.152, 0.0, -0.312], [-3.076, 0.0, -0.312], [-4.614, 2.664, -0.312], [0.0, 0.0, -0.312], [-1.538, 2.664, -0.312], [-3.076, 5.327, -0.312], [-6.152, -3.552, 0.312], [-1.538, 4.44, 0.312], [-4.614, -0.888, 0.312], [-6.152, 1.776, 0.312], [-1.538, -0.888, 0.312], [-3.076, 1.776, 0.312], [-4.614, 4.44, 0.312], [-6.152, -3.552, 2.199], [-1.538, 4.44, 2.199], [-4.614, -0.888, 2.199], [-6.152, 1.776, 2.199], [-1.538, -0.888, 2.199], [-3.076, 1.776, 2.199], [-4.614, 4.44, 2.199], [-1.538, 0.888, 2.83], [-3.076, 3.552, 2.83], [-6.152, -1.776, 2.83], [-1.538, 6.215, 2.83], [-3.076, -1.776, 2.83], [-4.614, 0.888, 2.83], [-6.152, 3.552, 2.83], [-1.532, 0.886, 4.729], [-3.081, 3.55, 4.729], [-6.15, -1.768, 4.729], [-1.544, 6.226, 4.723], [-3.075, -1.775, 4.734], [-4.618, 0.879, 4.723], [-6.139, 3.554, 4.723], [-6.134, -3.549, 5.333], [-1.547, 4.454, 5.333], [-4.609, -0.892, 5.368], [-6.151, 1.777, 5.341], [-1.545, -0.888, 5.368], [-3.082, 1.761, 5.334], [-4.61, 4.447, 5.368], [-3.084, 1.753, 7.214], [-1.555, 4.463, 7.213], [-6.124, -3.545, 7.213], [-6.152, 1.778, 7.227], [-1.55, -0.888, 7.278], [-4.606, -0.896, 7.278], [-4.609, 4.453, 7.278], [-1.537, 2.666, 7.728], [-0.004, 0.011, 7.847], [-6.157, -0.006, 7.847], [-4.604, 2.665, 7.847], [-3.081, -0.003, 7.938], [-3.077, 5.336, 7.938], [-4.607, -2.664, 7.938], [-1.538, 2.666, 9.547], [-6.156, -5.296, 9.722], [-6.175, -0.015, 9.723], [-4.587, 2.655, 9.723], [-3.072, 5.332, 9.913], [-3.081, 0.004, 9.913], [-4.615, -2.666, 9.914], [-6.152, 1.779, 10.299], [-1.514, 4.359, 10.338], [-3.014, 1.84, 10.337], [-6.236, -3.527, 10.339], [-4.603, 4.362, 10.558], [-1.474, -0.835, 10.558], [-4.689, -0.853, 10.561], [-1.542, 2.669, 12.199], [-6.15, 1.784, 12.591], [-0.854, -0.189, 12.868], [-4.356, 3.508, 12.872], [-5.564, -0.636, 12.871], [-2.2, 5.173, 13.546], [-3.374, 0.844, 13.544], [-5.191, -3.335, 13.548], [-4.167, 3.491, 15.572], [-0.936, -0.01, 15.57], [-5.671, -0.789, 15.572], [-2.096, 5.302, 16.404], [-3.537, 0.876, 16.4], [-5.138, -3.484, 16.402], [-3.072, -1.767, 17.255], [-6.159, 1.783, 17.3], [-1.542, 2.678, 17.246], [-2.064, 5.329, 19.183], [-3.586, 0.892, 19.166], [-5.129, -3.516, 19.166], [-3.064, -1.771, 20.041], [-6.167, 1.76, 20.056], [-1.551, 2.708, 20.019], [-5.603, -0.888, 20.942], [-1.022, 0.06, 20.844], [-4.148, 3.524, 20.907], [-2.907, -1.789, 22.817], [-6.274, 1.696, 22.853], [-1.589, 2.806, 22.796], [-5.626, -0.903, 23.7], [-1.048, 0.201, 23.55], [-4.137, 3.504, 23.654]]}, "structure_relaxed_in_r2scan": {"lattice_angstrom": [[-1.538, 7.991, 0.0], [-6.152, -5.327, 0.0], [1.278, 3.361, 38.937]], "species": ["Sn", "Sn", "Sn", "Sn", "Sn", "Sn", "Pt", "Pt", "Pt", "Pt", "Si", "Si", "Si", "Si", "Si", "Si", "Si", "C", "C", "C", "C", "C", "C", "C", "Si", "Si", "Si", "Si", "Si", "Si", "Si", "C", "C", "C", "C", "C", "C", "C", "Si", "Si", "Si", "Si", "Si", "Si", "Si", "C", "C", "C", "C", "C", "C", "C", "Si", "Si", "Si", "Si", "Si", "Si", "Si", "C", "C", "C", "C", "C", "C", "C", "Si", "Si", "Si", "Si", "Si", "Si", "Si", "C", "C", "C", "C", "C", "C", "C", "Si", "Si", "Si", "Si", "Si", "Si", "Si", "C", "C", "C", "C", "C", "C", "C", "Si", "Si", "Si", "Si", "Si", "Si", "Si", "C", "C", "C", "C", "C", "C", "C", "Si", "Si", "Si", "Si", "Si", "Si", "Si", "C", "C", "C", "C", "C", "C", "C", "Si", "Si", "Si", "Si", "Si", "Si", "Si", "Pt", "Si", "Pt", "Pt", "Pt", "Sn", "Sn", "Sn", "Sn", "Sn", "Sn", "Pt", "Pt", "Pt", "Sn", "Sn", "Sn", "Sn", "Sn", "Sn", "Pt", "Pt", "Pt", "Sn", "Sn", "Sn", "Sn", "Sn", "Sn", "Pt", "Pt", "Pt"], "cartesian_positions_angstrom": [[-1.701, 6.411, -14.402], [-4.854, -2.59, -14.311], [-3.346, 1.715, -13.703], [-3.694, 4.768, -12.657], [-5.554, -0.197, -12.527], [-0.668, 0.686, -12.418], [-4.74, -2.789, -11.404], [-1.605, 6.092, -11.278], [-4.476, 2.753, -11.021], [-3.263, 0.111, -11.048], [-6.446, 2.135, -9.808], [-2.61, 1.974, -9.761], [-1.819, -1.29, -9.784], [-1.189, 4.312, -9.736], [-4.896, -1.035, -9.724], [-4.575, 4.659, -9.687], [-6.217, -3.701, -9.691], [-6.181, 1.782, -7.936], [-3.03, 1.791, -7.907], [-1.557, -0.92, -7.905], [-4.616, -0.931, -7.858], [-1.527, 4.436, -7.866], [-4.643, 4.422, -7.829], [-6.144, -3.536, -7.808], [-4.609, 0.894, -7.341], [-1.536, 0.865, -7.248], [-1.545, 6.21, -7.267], [-3.07, 3.551, -7.248], [-3.081, -1.789, -7.208], [-6.161, 3.539, -7.215], [-6.157, -1.777, -7.185], [-1.539, 0.876, -5.35], [-3.075, 3.552, -5.351], [-6.155, -1.776, -5.314], [-1.54, 6.215, -5.361], [-3.076, -1.779, -5.328], [-4.614, 0.89, -5.4], [-6.154, 3.542, -5.332], [-6.154, -3.56, -4.717], [-1.542, 4.442, -4.72], [-4.613, -0.88, -4.726], [-6.15, 1.767, -4.733], [-1.536, -0.893, -4.72], [-3.08, 1.771, -4.738], [-4.614, 4.433, -4.719], [-6.152, -3.552, -2.836], [-1.538, 4.44, -2.836], [-4.614, -0.888, -2.836], [-6.152, 1.776, -2.836], [-1.538, -0.888, -2.836], [-3.076, 1.776, -2.836], [-4.614, 4.44, -2.836], [-4.614, -2.664, -2.205], [-6.152, 0.0, -2.205], [-3.076, 0.0, -2.205], [-4.614, 2.664, -2.205], [0.0, 0.0, -2.205], [-1.538, 2.664, -2.205], [-3.076, 5.327, -2.205], [-4.614, -2.664, -0.312], [-6.152, 0.0, -0.312], [-3.076, 0.0, -0.312], [-4.614, 2.664, -0.312], [0.0, 0.0, -0.312], [-1.538, 2.664, -0.312], [-3.076, 5.327, -0.312], [-6.152, -3.552, 0.312], [-1.538, 4.44, 0.312], [-4.614, -0.888, 0.312], [-6.152, 1.776, 0.312], [-1.538, -0.888, 0.312], [-3.076, 1.776, 0.312], [-4.614, 4.44, 0.312], [-6.152, -3.552, 2.199], [-1.538, 4.44, 2.199], [-4.614, -0.888, 2.199], [-6.152, 1.776, 2.199], [-1.538, -0.888, 2.199], [-3.076, 1.776, 2.199], [-4.614, 4.44, 2.199], [-1.538, 0.888, 2.83], [-3.076, 3.552, 2.83], [-6.152, -1.776, 2.83], [-1.538, 6.215, 2.83], [-3.076, -1.776, 2.83], [-4.614, 0.888, 2.83], [-6.152, 3.552, 2.83], [-1.533, 0.886, 4.726], [-3.081, 3.55, 4.726], [-6.152, -1.769, 4.726], [-1.544, 6.226, 4.72], [-3.076, -1.774, 4.729], [-4.619, 0.878, 4.72], [-6.14, 3.553, 4.72], [-6.135, -3.549, 5.334], [-1.547, 4.454, 5.335], [-4.61, -0.892, 5.367], [-6.151, 1.777, 5.343], [-1.544, -0.888, 5.366], [-3.083, 1.762, 5.335], [-4.611, 4.448, 5.366], [-3.084, 1.755, 7.21], [-1.553, 4.461, 7.211], [-6.128, -3.546, 7.21], [-6.15, 1.778, 7.226], [-1.547, -0.889, 7.272], [-4.607, -0.893, 7.273], [-4.611, 4.452, 7.271], [-1.538, 2.666, 7.738], [-0.003, 0.011, 7.85], [-6.158, -0.005, 7.852], [-4.602, 2.666, 7.851], [-3.078, -0.002, 7.934], [-3.078, 5.334, 7.934], [-4.609, -2.664, 7.935], [-1.538, 2.666, 9.562], [-6.149, -5.296, 9.727], [-6.177, -0.009, 9.732], [-4.588, 2.654, 9.728], [-3.076, 5.327, 9.901], [-3.074, 0.003, 9.896], [-4.616, -2.661, 9.902], [-6.148, 1.782, 10.3], [-1.519, 4.362, 10.344], [-3.018, 1.834, 10.345], [-6.232, -3.526, 10.343], [-4.614, 4.374, 10.548], [-1.477, -0.849, 10.544], [-4.673, -0.85, 10.548], [-1.548, 2.673, 12.229], [-6.174, 1.796, 12.584], [-0.87, -0.239, 12.842], [-4.443, 3.548, 12.862], [-5.53, -0.594, 12.838], [-2.172, 5.154, 13.553], [-3.373, 0.864, 13.533], [-5.252, -3.322, 13.563], [-4.196, 3.499, 15.566], [-0.959, 0.002, 15.554], [-5.688, -0.776, 15.544], [-2.105, 5.299, 16.394], [-3.546, 0.875, 16.384], [-5.169, -3.456, 16.399], [-3.084, -1.765, 17.261], [-6.17, 1.79, 17.284], [-1.562, 2.684, 17.247], [-2.064, 5.321, 19.151], [-3.572, 0.873, 19.144], [-5.121, -3.516, 19.146], [-3.048, -1.801, 20.066], [-6.138, 1.759, 20.026], [-1.526, 2.697, 20.013], [-5.585, -0.897, 20.974], [-0.998, 0.035, 20.873], [-4.124, 3.512, 20.943], [-2.913, -1.798, 22.828], [-6.247, 1.694, 22.822], [-1.575, 2.772, 22.785], [-5.614, -0.931, 23.708], [-1.028, 0.192, 23.575], [-4.094, 3.504, 23.683]]}}], "notes_on_the_results": {"notes": ["the search could add or remove atoms at the chemical potentials given, as if from a reservoir, and the interface energy includes what that gained; had the two crystals been their only source, with pure elements left over, the same cells would give 2.44 J/m², or less if those elements reacted in turn"]}, "run_times": ["structure search with the learned potential PET-MAD, 2 runs (161 to 214 atoms): 626 to 633 s each on 16 vCPUs (Intel Xeon).", "r²SCAN relaxation in our DFT code, 2 runs (161 to 214 atoms): 163 to 772 s each on 16 vCPUs (Intel Xeon).", "r²SCAN single point in our DFT code (214 atoms): 838 s on 16 vCPUs (AMD EPYC).", "r²SCAN single point in our DFT code (161 atoms): 274 s on 16 vCPUs (AMD EPYC)."]}